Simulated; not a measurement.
{"formula": "FeIn2TeO8", "space_group": "Cmmm", "property": "magnetic ground state among collinear orders", "method": {"name": "r²SCAN+U (U = 2.5 eV on Fe)", "program": "dft", "known_error": "On oxides and halides with a U in our tests, it told rightly whether a magnet has a net moment or is an antiferromagnet in 158 of 184, missed measured ordered moments by 0.3 μB on average, and gave an order to 10 of 11 that really have none. Its competing phases and elements may have used one too. Put on one zero, their energies agreed within 0.13 meV per atom in nine of ten, but about one magnetic run in fifty ended in another state."}, "notes": ["The moments are spins alone, and a site's is that within a sphere whose radius is about 0.4 of its atom's shortest bond.", "A label such as O3 counts that element's sites, in the structure's order.", "The values with spin–orbit coupling rest on a further run, with no atom moved and the spins started along c. All the others leave it out."], "caution": "Some of these results are doubtful; see the notes after them.", "values": {"magnetic_order": "antiferromagnetic", "kind_of_order_is_decided_in_this_method": true, "net_moment_μB_per_formula_unit": 0.0, "site_moments_μB": {"Fe": [3.39, -3.39], "O3": [0.04, -0.04]}, "with_spin_orbit": {"sizes_of_spin_moments_μB": {"Fe": 3.39}}, "without_it_on_the_same_k_points": {"sizes_of_spin_moments_μB": {"Fe": 3.39}}, "list_of_orders": [{"order": "the ground state's order (spins opposed in none of the Fe–Fe pairs at 4.73 Å and all at 6.33 Å)", "energy_meV_per_magnetic_atom": -5.4}, {"order": "spins opposed in all of the Fe–Fe pairs at 4.73 Å and none at 6.33 Å", "energy_meV_per_magnetic_atom": -2.6}, {"order": "spins opposed in all of the Fe–Fe pairs at 4.73 Å and all at 6.33 Å", "energy_meV_per_magnetic_atom": -2.4}, {"order": "spins opposed in half of the Fe–Fe pairs at 4.73 Å and all at 6.33 Å", "energy_meV_per_magnetic_atom": -0.8}, {"order": "parallel spins", "energy_meV_per_magnetic_atom": 0}]}, "structure": {"cell": {"a": 6.522, "b": 6.863, "c": 6.331}, "sites": [["Fe", "2a", 0, 0, 0], ["In", "4l", 0, 0.5, 0.2462], ["Te", "2d", 0, 0, 0.5], ["O", "4g", 0.2806, 0, 0], ["O", "4h", 0.2909, 0, 0.5], ["O", "8n", 0, 0.1815, 0.2627]], "relaxed_in": "r²SCAN+U (U = 2.5 eV on Fe)", "starting_structure": "a calculated one from the Alexandria database"}, "ground_state": {"method": "r²SCAN+U", "program": "dft", "energy_above_hull_meV_per_atom": 124}, "notes_on_the_results": {"notes": ["By their coarse meshes of k-points, the list's energies can be several meV off.", "Spins are parallel out to 4.73 Å, and opposed in all of the Fe–Fe pairs at 6.33 Å and in none at 6.52 Å. The spins form alternating (001) layers, 6.3 Å apart.", "This is the lowest state found from seven collinear starts. The list's distances and energies, per Fe, are from rougher runs with fewer k-points, on the structure relaxed from parallel spins. With the two compared states relaxed and with the full k-points, this state lies 5.5 meV per Fe below parallel spins. The list leaves out further states, from +9.9 up.", "The electrons with a U may settle in several states, and this is the lowest that a search found in this cell.", "The ground state's Fermi level lies about 1.1 eV below a gap of about 0.9 eV, with 2 holes between them for every 24 atoms.", "The crystal comes out as a metal with its U, which suits insulators: a U favours moments, and an order of charges or orbitals that would open a gap can be missed."]}}